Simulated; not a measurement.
{"formula": "YAlO3", "space_group": "R-3c", "property": "lattice thermal conductivity", "of": {"temperature_K": 300}, "method": {"name": "the phonons' Boltzmann equation with three-phonon, four-phonon and isotope scattering, and wave-like tunnelling between branches, on forces from r²SCAN", "program": "The DFT code, phono3py 4.13 and FourPhonon 1.3, with our own scripts for the force constants", "known_error": "In our test of r²SCAN near 300 K on 7 crystals with such strongly damped phonons, it was typically a factor of 1.4 from the measured value, and mostly too low."}, "notes": ["The crystal is taken as perfectly ordered, and any mixing of its elements on one kind of site, as in a solid solution, would usually lower the conductivity, and greatly if their masses differ widely.", "The conductivity is a mean over directions, for the perfect lattice as it is at 0 K, whether or not that survives to this temperature.", "The force constants were fitted to the forces in 96 randomly displaced supercells, with Born charges found by perturbation theory with r²SCAN.", "The strongest bonds set the cubic forces' share, which says little of a loosely held atom.", "The carriers' medians are weighted by the heat that each mode carries, and that of the free path needn't be the product of the other two. These medians follow whichever modes still carry the heat, so more scattering can raise them.", "Branches are counted from the lowest at each wavevector.", "The phonons' mesh has 1,215 wavevectors, and a listed mode's share of the heat is that of all its equivalent wavevectors together. The modes nearest Γ also stand for the longer waves that the mesh misses, so their shares, and those of the lowest frequencies, depend on the mesh. The four-phonon rates are sampled at random, so the lifetime and share of a mode that is scattered mostly that way can be far off.", "Tunnelling between branches is in the conductivity, and is left out of the shares of the heat and of the medians.", "The grains' walls are taken to scatter every phonon. The values by axis within one grain have the bulk crystal's tunnelling.", "Wavevectors q are in the reciprocal axes of the conventional cell.", "The remaining notes are on the crystal's structure and ground state.", "The gap in r²SCAN is typically 20 to 30% too narrow, by our tests."], "caution": "Some of these results are doubtful; see the notes after them.", "values": {"conductivity_W_per_m_K": 4.0, "conductivity_by_axis_W_per_m_K": {"a": 3.7, "b": 3.7, "c": 4.6}, "isotopically_pure_conductivity_W_per_m_K": 4.0, "conductivity_in_100_nm_grains_W_per_m_K": 3.8, "conductivity_by_axis_within_one_100_nm_grain_W_per_m_K": {"a": 3.5, "b": 3.5, "c": 4.4}, "frequency_below_which_heat_is_carried_in_100_nm_grains_cm-1": {"50%": 316, "90%": 566}, "percent_of_heat_by_the_lowest_three_branches_in_100_nm_grains": 19, "lattice_thermal_diffusivity_mm2_per_s": 1.3, "isochoric_heat_capacity_MJ_per_m3_K": 2.97, "heat_carriers": {"median_free_path_nm": 2.0, "median_speed_km_per_s": 3.3, "median_lifetime_ps": 0.66, "percent_of_heat_capacity_that_carries_half_the_heat": 11}, "frequency_below_which_heat_is_carried_cm-1": {"50%": 297, "90%": 557}, "percent_of_heat_by_frequency_cm-1": {"0 to 100": 25, "100 to 200": 16, "200 to 300": 9, "300 to 400": 19, "400 to 500": 16, "500 to 600": 8, "600 to 700": 6, "over 700": 1}, "percent_of_heat_by_branch": {"1": 6, "2": 9, "3": 5, "4": 2, "5": 12, "6": 4, "7 to 30": 61}, "modes_that_carry_the_most_heat": [{"branch": 5, "at": "q = (1/9, 0, 0)", "equivalent_wavevectors": 6, "frequency_cm-1": 69, "speed_km_per_s": 7.7, "lifetime_ps": 6.0, "percent_of_heat": 4.5}, {"branch": 5, "at": "q = (0, 1/9, 1/5)", "equivalent_wavevectors": 6, "frequency_cm-1": 78, "speed_km_per_s": 7.5, "lifetime_ps": 4.6, "percent_of_heat": 2.6}, {"branch": 2, "at": "q = (1/9, 0, 0)", "equivalent_wavevectors": 6, "frequency_cm-1": 38, "speed_km_per_s": 4.8, "lifetime_ps": 4.6, "percent_of_heat": 1.3}, {"branch": 5, "at": "q = (1/9, 0, 1/5)", "equivalent_wavevectors": 6, "frequency_cm-1": 82, "speed_km_per_s": 7.7, "lifetime_ps": 1.7, "percent_of_heat": 1.0}, {"branch": 2, "at": "q = (1/9, 0, 1/5)", "equivalent_wavevectors": 6, "frequency_cm-1": 46, "speed_km_per_s": 4.3, "lifetime_ps": 4.9, "percent_of_heat": 0.9}, {"branch": 2, "at": "q = (0, 1/9, 1/5)", "equivalent_wavevectors": 6, "frequency_cm-1": 48, "speed_km_per_s": 4.9, "lifetime_ps": 3.4, "percent_of_heat": 0.8}, {"branch": 1, "at": "q = (0, 0, 1/5)", "equivalent_wavevectors": 2, "frequency_cm-1": 25, "speed_km_per_s": 4.7, "lifetime_ps": 10, "percent_of_heat": 0.7}, {"branch": 2, "at": "q = (0, 0, 1/5)", "equivalent_wavevectors": 2, "frequency_cm-1": 25, "speed_km_per_s": 4.7, "lifetime_ps": 10, "percent_of_heat": 0.7}], "heat_capacity_weighted_anharmonic_linewidth_percent_of_frequency": 5.1, "cubic_forces_at_classical_thermal_displacements_percent_of_harmonic": 12, "four_phonon_percent_of_heat_carrying_phonons_scattering": 23, "tunnelling_percent_of_conductivity": 16}, "measured": ["Measured on YAlO3 (orthorhombic, Pnma): thermal conductivity 11 W/(m K).", "Measured on YAlO3 (orthorhombic, Pnma): thermal conductivity 11 W/(m K) (single crystal, 300 K, undoped)."], "structure": {"cell": {"a": 5.261, "c": 12.638}, "sites": [["Y", "6a", 0, 0, 0.25], ["Al", "6b", 0, 0, 0], ["O", "18e", 0.4264, 0, 0.25]], "relaxed_in": "r²SCAN", "starting_structure": "a calculated one from the Open Quantum Materials Database"}, "ground_state": {"method": "r²SCAN", "program": "dft", "energy_above_hull_meV_per_atom": 26, "magnetic_order": "none"}, "notes_on_the_results": {"notes": ["The conductivity would be 38% higher without four-phonon scattering, and 1% lower in the relaxation-time approximation.", "Our own correction for the longest sound waves, which phono3py's mesh samples poorly, gives 5% of the conductivity.", "Tunnelling isn't calculated again for the mean values without four-phonon scattering, with one isotope of each element and in grains, but is held at 0.64 W/(m K).", "By the fitted force constants, the lowest optical mode at Γ is 34 cm⁻¹, with 76% of its kinetic energy on O and 24% on Y; and the lowest mode of the waves that double the cell, at q = (0, 1/2, 1), is 57 cm⁻¹, with 76% of its kinetic energy on Y and 24% on O. Under 40 cm⁻¹ the fit can be off by tens of cm⁻¹, and can hide a weak instability.", "At 300 K its phonons are strongly damped. Heat then also shifts their frequencies, which is left out, and can change the value by a third or more.", "A separate calculation of its harmonic spectrum, by frozen waves, found no imaginary mode at its own wavevectors.", "The remaining notes are on the crystal's structure and ground state.", "The crystal lies 26 meV per atom above another structure of this formula, one from the Materials Project in space group Pnma."]}, "run_times": {"this_property": ["Drawing of randomly displaced supercells: 2 s on 4 vCPUs (Intel Xeon).", "r²SCAN single point, 86 runs: from 7 s (30 atoms, 9 k-points) to 23 s (50 atoms, 9 k-points) on 4 vCPUs (AMD EPYC), summing to 22 min.", "r²SCAN single point, 14 runs (50 atoms): from 8 s (12 k-points) to 14 s (16 k-points) on 16 vCPUs (AMD EPYC), summing to 2.3 min.", "r²SCAN DFPT permittivity and Born charges with their ground state (10 atoms, 108 k-points, further k-points of its own for the field's response): 11 s on 4 vCPUs (AMD EPYC).", "phono3py and FourPhonon, phonon Boltzmann transport with three-phonon scattering and randomly sampled four-phonon processes, after a fit of force constants to given forces (10 atoms, 1,215 three-phonon q-points): 2.4 min on 16 vCPUs (AMD EPYC).", "Together these used 2.8 vCPU-hours."]}}